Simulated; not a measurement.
{"series": "on hydroxylated α-Al₂O₃(0001), with 15.3 bridging OH per nm²: first M(C₅H₅)₂ binds at O–H and loses Cp as CpH; and in this step the grafted group loses Cp as CpH to another O–H", "what_changes": "the central atom M", "about": "These values are gathered from the members' own records, and the series may have further members that aren't given here. A pair of members is compared in the methods that have both. The methods disagree on it if two put it in opposite orders, each by more than any stated margin, and it's otherwise too close to tell if one is within that margin. Signs are counted likewise. A percentage is null where the mean size is within the margin. Agreement between methods doesn't show that they're right.", "quantities": [{"quantity": "the barrier from the lowest earlier minimum on the surface to the saddle, in eV", "methods_and_checks": ["Plane-wave PAW DFT on slabs in the DFT code, with no zero-point terms. A learned potential proposed the structures, r²SCAN+rVV10 converged them, and any other method is a single point on those. This sort of step missed our check against measurements. Against 4 measured apparent activation energies, of silanes with silica's OH and of water with Al–CH₃, with zero-point terms added, r²SCAN+rVV10 was off by 0.27 eV on average (31% of their mean size), and too low in 2. On the same structures the error was 0.26 eV (30%) in HSE06-D3(BJ), 0.28 eV (33%) in rev-vdW-DF2, 0.48 eV (56%) in RPBE. Of 5 differences over 0.3 eV between those cases, r²SCAN+rVV10 had the right sign in 3, and was off by 0.45 eV (55%) on average. One reference was measured in supercritical CO₂, and one is our slope through two measured rates. No barrier of a metal precursor, or on a nitride, was checked. As a rough test of energies, one molecule's ligand exchanges in r²SCAN+rVV10 released this share of a whole cycle's measured heat, which includes the film's condensation: 72% for Al₂O₃. RPBE has no dispersion term, so can put a state that dispersion binds, as it does a large adsorbed molecule, far too high. The methods' agreement is therefore also counted without it."], "members": [{"member": "Co", "note": "Its own record lists a doubt. Its largest rise ends at a product far above its lowest.", "r²SCAN+rVV10": 1.39, "HSE06-D3(BJ)": 1.58, "rev-vdW-DF2": 1.25, "RPBE": 1.53, "ωB97M-V": 1.86}, {"member": "Mg", "r²SCAN+rVV10": 0.87, "HSE06-D3(BJ)": 0.88, "rev-vdW-DF2": 0.74, "RPBE": 0.93, "ωB97M-V": 1.01}], "agreement": {"margin": 0.03, "all methods but RPBE": {"on_each_member's_sign": {"agree": 2, "disagree": 0}, "on_each_pair's_order": {"agree": 1, "disagree": 0}}, "all methods": {"on_each_member's_sign": {"agree": 2, "disagree": 0}, "on_each_pair's_order": {"agree": 1, "disagree": 0}}, "HSE06-D3(BJ) against r²SCAN+rVV10": {"on_each_member's_sign": {"agree": 2, "disagree": 0}, "on_each_pair's_order": {"agree": 1, "disagree": 0}, "mean_difference": 0.1, "mean_absolute_difference_as_percent_of_the_mean_size": 8.8, "mean_absolute_difference_in_changes_between_members_as_percent_of_their_mean_size": 34.6}, "rev-vdW-DF2 against r²SCAN+rVV10": {"on_each_member's_sign": {"agree": 2, "disagree": 0}, "on_each_pair's_order": {"agree": 1, "disagree": 0}, "mean_difference": -0.135, "mean_absolute_difference_as_percent_of_the_mean_size": 11.9, "mean_absolute_difference_in_changes_between_members_as_percent_of_their_mean_size": 1.9}, "ωB97M-V against r²SCAN+rVV10": {"on_each_member's_sign": {"agree": 2, "disagree": 0}, "on_each_pair's_order": {"agree": 1, "disagree": 0}, "mean_difference": 0.305, "mean_absolute_difference_as_percent_of_the_mean_size": 27.0, "mean_absolute_difference_in_changes_between_members_as_percent_of_their_mean_size": 63.5}, "RPBE against r²SCAN+rVV10": {"on_each_member's_sign": {"agree": 2, "disagree": 0}, "on_each_pair's_order": {"agree": 1, "disagree": 0}, "mean_difference": 0.1, "mean_absolute_difference_as_percent_of_the_mean_size": 8.8, "mean_absolute_difference_in_changes_between_members_as_percent_of_their_mean_size": 15.4}}}, {"quantity": "the largest rise on the whole way from the reactants to the products, any desorption included, in eV", "methods_and_checks": ["Plane-wave PAW DFT on slabs in the DFT code, with no zero-point terms. A learned potential proposed the structures, r²SCAN+rVV10 converged them, and any other method is a single point on those. This sort of step missed our check against measurements. Against 4 measured apparent activation energies, of silanes with silica's OH and of water with Al–CH₃, with zero-point terms added, r²SCAN+rVV10 was off by 0.27 eV on average (31% of their mean size), and too low in 2. On the same structures the error was 0.26 eV (30%) in HSE06-D3(BJ), 0.28 eV (33%) in rev-vdW-DF2, 0.48 eV (56%) in RPBE. Of 5 differences over 0.3 eV between those cases, r²SCAN+rVV10 had the right sign in 3, and was off by 0.45 eV (55%) on average. One reference was measured in supercritical CO₂, and one is our slope through two measured rates. No barrier of a metal precursor, or on a nitride, was checked. As a rough test of energies, one molecule's ligand exchanges in r²SCAN+rVV10 released this share of a whole cycle's measured heat, which includes the film's condensation: 72% for Al₂O₃. RPBE has no dispersion term, so can put a state that dispersion binds, as it does a large adsorbed molecule, far too high. The methods' agreement is therefore also counted without it."], "members": [{"member": "Co", "note": "Its own record lists a doubt. Its largest rise ends at a product far above its lowest.", "r²SCAN+rVV10": 2.6, "HSE06-D3(BJ)": 2.6, "rev-vdW-DF2": 2.25, "RPBE": 1.65, "ωB97M-V": 2.69}, {"member": "Mg", "r²SCAN+rVV10": 1.69, "HSE06-D3(BJ)": 1.65, "rev-vdW-DF2": 1.45, "RPBE": 0.93, "ωB97M-V": 1.65}], "agreement": {"margin": 0.03, "all methods but RPBE": {"on_each_member's_sign": {"agree": 2, "disagree": 0}, "on_each_pair's_order": {"agree": 1, "disagree": 0}}, "all methods": {"on_each_member's_sign": {"agree": 2, "disagree": 0}, "on_each_pair's_order": {"agree": 1, "disagree": 0}}, "HSE06-D3(BJ) against r²SCAN+rVV10": {"on_each_member's_sign": {"agree": 2, "disagree": 0}, "on_each_pair's_order": {"agree": 1, "disagree": 0}, "mean_difference": -0.02, "mean_absolute_difference_as_percent_of_the_mean_size": 0.9, "mean_absolute_difference_in_changes_between_members_as_percent_of_their_mean_size": 4.4}, "rev-vdW-DF2 against r²SCAN+rVV10": {"on_each_member's_sign": {"agree": 2, "disagree": 0}, "on_each_pair's_order": {"agree": 1, "disagree": 0}, "mean_difference": -0.295, "mean_absolute_difference_as_percent_of_the_mean_size": 13.8, "mean_absolute_difference_in_changes_between_members_as_percent_of_their_mean_size": 12.1}, "ωB97M-V against r²SCAN+rVV10": {"on_each_member's_sign": {"agree": 2, "disagree": 0}, "on_each_pair's_order": {"agree": 1, "disagree": 0}, "mean_difference": 0.025, "mean_absolute_difference_as_percent_of_the_mean_size": 3.0, "mean_absolute_difference_in_changes_between_members_as_percent_of_their_mean_size": 14.3}, "RPBE against r²SCAN+rVV10": {"on_each_member's_sign": {"agree": 2, "disagree": 0}, "on_each_pair's_order": {"agree": 1, "disagree": 0}, "mean_difference": -0.855, "mean_absolute_difference_as_percent_of_the_mean_size": 39.9, "mean_absolute_difference_in_changes_between_members_as_percent_of_their_mean_size": 20.9}}}, {"quantity": "the reaction energy, in eV", "methods_and_checks": ["Plane-wave PAW DFT on slabs in the DFT code, with no zero-point terms. A learned potential proposed the structures, r²SCAN+rVV10 converged them, and any other method is a single point on those. This sort of step missed our check against measurements. Against 4 measured apparent activation energies, of silanes with silica's OH and of water with Al–CH₃, with zero-point terms added, r²SCAN+rVV10 was off by 0.27 eV on average (31% of their mean size), and too low in 2. On the same structures the error was 0.26 eV (30%) in HSE06-D3(BJ), 0.28 eV (33%) in rev-vdW-DF2, 0.48 eV (56%) in RPBE. Of 5 differences over 0.3 eV between those cases, r²SCAN+rVV10 had the right sign in 3, and was off by 0.45 eV (55%) on average. One reference was measured in supercritical CO₂, and one is our slope through two measured rates. No barrier of a metal precursor, or on a nitride, was checked. As a rough test of energies, one molecule's ligand exchanges in r²SCAN+rVV10 released this share of a whole cycle's measured heat, which includes the film's condensation: 72% for Al₂O₃. RPBE has no dispersion term, so can put a state that dispersion binds, as it does a large adsorbed molecule, far too high. The methods' agreement is therefore also counted without it."], "members": [{"member": "Co", "note": "Its own record lists a doubt. Its largest rise ends at a product far above its lowest.", "r²SCAN+rVV10": 1.83, "HSE06-D3(BJ)": 1.77, "rev-vdW-DF2": 1.56, "RPBE": 1.11, "ωB97M-V": 1.88}, {"member": "Mg", "r²SCAN+rVV10": 1.69, "HSE06-D3(BJ)": 1.65, "rev-vdW-DF2": 1.45, "RPBE": 0.91, "ωB97M-V": 1.65}], "agreement": {"margin": 0.03, "all methods but RPBE": {"on_each_member's_sign": {"agree": 2, "disagree": 0}, "on_each_pair's_order": {"agree": 1, "disagree": 0}}, "all methods": {"on_each_member's_sign": {"agree": 2, "disagree": 0}, "on_each_pair's_order": {"agree": 1, "disagree": 0}}, "HSE06-D3(BJ) against r²SCAN+rVV10": {"on_each_member's_sign": {"agree": 2, "disagree": 0}, "on_each_pair's_order": {"agree": 1, "disagree": 0}, "mean_difference": -0.05, "mean_absolute_difference_as_percent_of_the_mean_size": 2.8, "mean_absolute_difference_in_changes_between_members_as_percent_of_their_mean_size": 14.3}, "rev-vdW-DF2 against r²SCAN+rVV10": {"on_each_member's_sign": {"agree": 2, "disagree": 0}, "on_each_pair's_order": {"agree": 1, "disagree": 0}, "mean_difference": -0.255, "mean_absolute_difference_as_percent_of_the_mean_size": 14.5, "mean_absolute_difference_in_changes_between_members_as_percent_of_their_mean_size": 21.4}, "ωB97M-V against r²SCAN+rVV10": {"on_each_member's_sign": {"agree": 2, "disagree": 0}, "on_each_pair's_order": {"agree": 1, "disagree": 0}, "mean_difference": 0.005, "mean_absolute_difference_as_percent_of_the_mean_size": 2.6, "mean_absolute_difference_in_changes_between_members_as_percent_of_their_mean_size": 64.3}, "RPBE against r²SCAN+rVV10": {"on_each_member's_sign": {"agree": 2, "disagree": 0}, "on_each_pair's_order": {"agree": 1, "disagree": 0}, "mean_difference": -0.75, "mean_absolute_difference_as_percent_of_the_mean_size": 42.6, "mean_absolute_difference_in_changes_between_members_as_percent_of_their_mean_size": 42.9}}}]}